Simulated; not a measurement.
{"formula": "Ti3Fe8Si", "space_group": "R3m", "property": "plasma frequency and Fermi velocity", "method": {"name": "r²SCAN", "program": "The DFT code and BoltzTraP2 26.3.1", "known_error": "In our tests on 28 metals, its plasma frequencies missed the measured ones by 13% in the median and were mostly too high, most of all in the magnets Fe and FeSn, at 1.7 and 2.6 times the measured."}, "notes": ["BoltzTraP2 interpolated the bands from 144 irreducible k-points. The sums over the Fermi surface are at 300 K, without spin–orbit coupling. The plasma frequency is Drude's, unscreened. All electrons are taken to have one mean free path λ, which isn't calculated. Correlations that make electrons heavier are left out.", "These are the figures of the magnetic order that is given, and can change much with that order.", "The remaining notes are on the crystal's structure and ground state.", "r²SCAN puts the magnetic metals Cr, Fe and Co too low in energy beside many of their compounds, so one that has been made can seem unstable, most of all where that element is among its competing phases.", "r²SCAN can give a metal moments that are too large, or that the real one lacks, and can choose the wrong order."], "values": {"plasma_frequency_eV": 2.94, "rms_fermi_velocity_1e5_m_per_s": 2.76, "resistivity_times_mean_free_path_1e-16_ohm_m2": 17.1, "lowest_plasma_frequency_eV": 2.83, "highest_plasma_frequency_eV": 3.14, "resistivity_times_mean_free_path_along_best_axis_1e-16_ohm_m2": 16.3, "resistivity_times_mean_free_path_along_worst_axis_1e-16_ohm_m2": 17.5, "spin_polarisation_of_current_percent": 0}, "structure": {"cell": {"a": 4.789, "c": 23.46}, "sites": [["Ti", "3a", 0, 0, 0], ["Ti", "3a", 0, 0, 0.1277], ["Ti", "3a", 0, 0, 0.506], ["Fe", "3a", 0, 0, 0.3145], ["Fe", "3a", 0, 0, 0.8147], ["Fe", "9b", 0.1672, 0.8328, 0.3975], ["Fe", "9b", 0.1669, 0.8331, 0.8986], ["Si", "3a", 0, 0, 0.6285]], "relaxed_in": "r²SCAN", "starting_structure": "a guess, made by putting other elements into a known structure and scaling its cell"}, "ground_state": {"method": "r²SCAN", "program": "dft", "energy_above_hull_meV_per_atom": 126, "magnetic_order": "ferrimagnetic"}, "notes_on_the_results": {"notes": ["The plasma frequency is 2.83 eV in the ab plane and 3.14 along c, with a root mean square of 2.94.", "The resistivity times λ is 17.5 × 10⁻¹⁶ Ω m² in the ab plane and 16.3 along c, with a harmonic mean of 17.1.", "The mean plasma frequency is 2.08 eV for the majority spin and 2.07 eV for the minority spin, which add in squares. In these sums the two spins have 0.26 and 0.30 states per eV and atom, with root-mean-square velocities of 2.85 and 2.68 × 10⁵ m/s. With one relaxation time, the current's spin polarisation is 0%."]}, "run_times": {"this_property": ["r²SCAN single point with band energies, 3 runs (12 atoms, 784 k-points, spin-polarised): from 28 s (bands at 58 k-points) to 59 s (bands at 320 k-points) on 16 vCPUs (AMD EPYC), summing to 1.9 min.", "BoltzTraP2, band interpolation and Boltzmann transport, 2 runs (12 atoms, 14 bands): 4 s (58 irreducible k-points) and 5 s (144 irreducible k-points) on 4 vCPUs (Intel Xeon).", "Together these used 32 vCPU-minutes."]}}